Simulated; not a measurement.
{"material": "In3Te4", "space_group": "R-3m (166)", "method": "Plane-wave PAW DFT in our DFT code, on a perfect, fully ordered crystal, which may really be disordered, or stable only at another pressure or temperature. The main method, r²SCAN, relaxed it at 0 K within its space group, and searched its primitive cell for a lower electronic or magnetic state. Its Fermi surface is in r²SCAN, PBEsol, LAK (the meta-GGA of Lebeda, Aschebrock and Kümmel), HSE06 and r²SCAN with spin–orbit coupling, all from that structure and any moments, with no further search. Spin–orbit coupling is left out unless it's named. The interpolated bands were cut into sheets at a row of energies, for a thermal mean at 295 K, and Chambers's formula was summed over the electrons' semiclassical orbits on them, without magnetic breakdown. Except in any section on phonons, the scattering isn't calculated. Every state is assumed to have either the same mean free path λ or the same relaxation time, whose size then cancels from the weak-field Hall coefficient.", "definitions": "The Hall tensor R is that of E = (R B) × J, and is negative for electrons. Its mean is a third of its trace. The Hall density is 1/|eR|, from that mean, and counts the carriers only for a single round pocket. ρλ is the resistivity times an equal path, and its mean is that of the mean conductivity. The Hall mobility is the size of the mean R over the mean resistivity, so in an anisotropic metal it mixes directions. It's left out where the anisotropy is extreme, or puts it above the mobility for every choice of axes. The ballistic conductance is per area of the named plane. x lies along a, y in the plane of a and b, and z at right angles to both.", "tests": "Our tests, as shares of a Hall tensor's largest component (or of 0.5e-10 m³/C, if that is more), for assumed scattering: in the main method, finer meshes and sheets moved about 4,000 metals' tensors at 0 K by a median 0.3%, about one in 100 by over 10%, and the worst by 56%. Our own sum over the triangles stands in for the orbits where the usual sheets failed, where ρλ differs over tenfold between directions, or where the tensors at 0 and 295 K lie very far apart. In PBEsol, VASP with BoltzTraP2 repeated 131 cells of up to 8 atoms within a median 2.5% for equal paths and 5% for equal times, though a tenth were over about 20% off, and the worst 73%. The finer settings moved the mean transverse magnetoresistance at 100 T nm by a median 0.3% of itself and up to 20%, where it's over 0.001%. HSE06's k-mesh is twice as coarse as the others', and neither it nor the phonons' meshes were tested.", "lab_check": "Our Hall coefficients missed their lab check, which was fixed beforehand for equal paths. In 15 nonmagnetic compounds at room temperature, two of them silicides and none an aluminide, the main method's differed from the measured ones by a median 59%, with one sign wrong, and 5 of 14 elements' signs were wrong too. For equal times the compounds' differed by 57%, with no sign wrong. With the phonons' own scattering they differed by 39%, with no sign wrong, in the 14 that gave a value. Most of the measurements are of films or were read off figures, and three doubtful ones were left out. Other studies of three of our worst misses, which we looked for only afterwards, differ from those used by up to tenfold and lie nearer to ours, so these figures may overstate our errors up to twofold.", "series": ["The In–Te system: Hall coefficients"], "doubts": ["Dispersion may matter to its structure, and was left out, so any weakly bound layers or chains may lie too far apart.", "Some of these results are doubtful; see the notes after them."], "with_the_phonons'_scattering": "Its phonons weren't calculated, so its stability is unchecked too.", "Hall_coefficient_at_295_K_for_assumed_scattering_1e-10_m3_C": {"r²SCAN": {"equal_mean_free_paths": {"field along a": -31.2, "field along c": -14.6, "mean": -25.7}, "equal_relaxation_times": {"field along a": -22.5, "field along c": -13.6, "mean": -19.5}}, "PBEsol": {"equal_mean_free_paths": {"field along a": -28.3, "field along c": -14.6, "mean": -23.7}, "equal_relaxation_times": {"field along a": -24.5, "field along c": -13.8, "mean": -20.9}}, "LAK": {"equal_mean_free_paths": {"field along a": -32.6, "field along c": -14.6, "mean": -26.6}, "equal_relaxation_times": {"field along a": -22.4, "field along c": -13.7, "mean": -19.5}}, "HSE06": {"equal_mean_free_paths": {"field along a": -34.2, "field along c": -14.8, "mean": -27.7}, "equal_relaxation_times": {"field along a": -22.1, "field along c": -13.6, "mean": -19.3}}, "r²SCAN with spin–orbit coupling": {"equal_mean_free_paths": {"field along a": -30.9, "field along c": -14.5, "mean": -25.4}, "equal_relaxation_times": {"field along a": -22.7, "field along c": -13.6, "mean": -19.7}}}, "its_mean_for_equal_paths": {"sign": "All 5 methods with a value have it negative, though they share that assumption.", "range_across_methods_1e-10_m3_C": 4.0, "as_percent_of_their_mean_size": 15.0}, "from_that_mean": {"r²SCAN": {"sign": "as of electrons", "Hall_density_1e22_per_cm3": 0.243, "Hall_density_per_atom": 0.0782, "Hall_mobility_for_each_nm_of_path_cm2_V_s": 6.05}, "PBEsol": {"sign": "as of electrons", "Hall_density_1e22_per_cm3": 0.263, "Hall_density_per_atom": 0.0845, "Hall_mobility_for_each_nm_of_path_cm2_V_s": 5.9}, "LAK": {"sign": "as of electrons", "Hall_density_1e22_per_cm3": 0.234, "Hall_density_per_atom": 0.0754, "Hall_mobility_for_each_nm_of_path_cm2_V_s": 6.14}, "HSE06": {"sign": "as of electrons", "Hall_density_1e22_per_cm3": 0.225, "Hall_density_per_atom": 0.0724, "Hall_mobility_for_each_nm_of_path_cm2_V_s": 6.44}, "r²SCAN with spin–orbit coupling": {"sign": "as of electrons", "Hall_density_1e22_per_cm3": 0.246, "Hall_density_per_atom": 0.0789, "Hall_mobility_for_each_nm_of_path_cm2_V_s": 5.95}}, "by_band_in_r²SCAN_for_equal_paths": {"about": "The bands near the Fermi level, upwards in energy, but for those with next to no part. Two that a screw axis sticks together on a face of the zone count as one.", "bands": [{"percent_of_the_conductivity": 87.0, "part_of_the_mean_Hall_coefficient_1e-10_m3_C": -5.62}, {"percent_of_the_conductivity": 13.0, "part_of_the_mean_Hall_coefficient_1e-10_m3_C": -20.0}]}, "magnetoresistance": {"about": "The rise of the resistivity in a field, in % and to no finer than 0.001, for equal paths. It depends only on the field times the path. A mean is over fields and currents along x, y and z. These values have no lab check.", "transverse_mean": {"r²SCAN": {"100 T nm": 0.92, "1000 T nm": 58.0}, "PBEsol": {"100 T nm": 0.86, "1000 T nm": 53.0}, "LAK": {"100 T nm": 0.96, "1000 T nm": 63.0}, "HSE06": {"100 T nm": 1.0, "1000 T nm": 63.0}, "r²SCAN with spin–orbit coupling": {"100 T nm": 0.92, "1000 T nm": 60.0}}, "longitudinal_mean": {"r²SCAN": {"100 T nm": 0.14, "1000 T nm": 5.4}, "PBEsol": {"100 T nm": 0.15, "1000 T nm": 5.7}, "LAK": {"100 T nm": 0.13, "1000 T nm": 5.2}, "HSE06": {"100 T nm": 0.14, "1000 T nm": 5.3}, "r²SCAN with spin–orbit coupling": {"100 T nm": 0.13, "1000 T nm": 5.3}}, "in_r²SCAN_at_100_T_nm": {"field along x": {"current along x": 0.048, "current along y": 0.12, "current along z": 2.5}, "field along y": {"current along x": 0.12, "current along y": 0.05, "current along z": 2.5}, "field along z": {"current along x": 0.18, "current along y": 0.18, "current along z": 0.31}}}, "Fermi_surface": {"r²SCAN": {"rho_lambda_1e-16_ohm_m2": {"along a": 30.6, "along c": 191.0, "mean": 42.4}, "mean_speed_1e5_m_s": 8.34, "ballistic_conductance_1e15_S_m2": {"(0001)": 0.0713, "(10-10)": 0.216, "(11-20)": 0.214, "(10-11)": 0.215}}, "PBEsol": {"rho_lambda_1e-16_ohm_m2": {"along a": 29.7, "along c": 137.0, "mean": 40.2}, "mean_speed_1e5_m_s": 7.96, "ballistic_conductance_1e15_S_m2": {"(0001)": 0.0892, "(10-10)": 0.225, "(11-20)": 0.222, "(10-11)": 0.224}}, "LAK": {"rho_lambda_1e-16_ohm_m2": {"along a": 30.9, "along c": 221.0, "mean": 43.4}, "mean_speed_1e5_m_s": 8.48, "ballistic_conductance_1e15_S_m2": {"(0001)": 0.0647, "(10-10)": 0.213, "(11-20)": 0.211, "(10-11)": 0.212}}, "HSE06": {"rho_lambda_1e-16_ohm_m2": {"along a": 30.7, "along c": 219.0, "mean": 43.1}, "mean_speed_1e5_m_s": 9.14, "ballistic_conductance_1e15_S_m2": {"(0001)": 0.0653, "(10-10)": 0.214, "(11-20)": 0.212, "(10-11)": 0.213}}, "r²SCAN with spin–orbit coupling": {"rho_lambda_1e-16_ohm_m2": {"along a": 30.7, "along c": 193.0, "mean": 42.7}, "mean_speed_1e5_m_s": 8.26, "ballistic_conductance_1e15_S_m2": {"(0001)": 0.0706, "(10-10)": 0.215, "(11-20)": 0.213, "(10-11)": 0.214}}}, "at_0_K": {"Hall_coefficient_1e-10_m3_C": {"r²SCAN": {"equal_mean_free_paths": {"field along a": -30.8, "field along c": -14.5, "mean": -25.3}, "equal_relaxation_times": {"field along a": -22.5, "field along c": -13.6, "mean": -19.5}}, "PBEsol": {"equal_mean_free_paths": {"field along a": -28.4, "field along c": -14.5, "mean": -23.8}, "equal_relaxation_times": {"field along a": -24.6, "field along c": -13.8, "mean": -21.0}}, "LAK": {"equal_mean_free_paths": {"field along a": -32.9, "field along c": -14.6, "mean": -26.8}, "equal_relaxation_times": {"field along a": -22.6, "field along c": -13.7, "mean": -19.6}}, "HSE06": {"equal_mean_free_paths": {"field along a": -34.7, "field along c": -14.8, "mean": -28.1}, "equal_relaxation_times": {"field along a": -22.1, "field along c": -13.6, "mean": -19.2}}, "r²SCAN with spin–orbit coupling": {"equal_mean_free_paths": {"field along a": -30.9, "field along c": -14.4, "mean": -25.4}, "equal_relaxation_times": {"field along a": -22.8, "field along c": -13.6, "mean": -19.8}}}, "largest_change_of_a_component_with_finer_meshes_and_sheets_in_r²SCAN": {"equal_mean_free_paths": {"1e-10_m3_C": 0.12, "percent_of_the_largest_component": 0.4}, "equal_relaxation_times": {"1e-10_m3_C": 0.1, "percent_of_the_largest_component": 0.4}}}, "copper_calculated_likewise": {"Hall_coefficient_at_295_K_1e-10_m3_C": {"with_the_phonons'_scattering": {"r²SCAN": -0.399, "PBEsol": -0.389, "RPBE": -0.477}, "equal_mean_free_paths": {"r²SCAN": -0.357, "PBEsol": -0.358, "LAK": -0.35, "HSE06": -0.375}, "equal_relaxation_times": {"r²SCAN": -0.452, "PBEsol": -0.453, "LAK": -0.444, "HSE06": -0.472}}, "transverse_magnetoresistance_at_100_T_nm_percent": {"r²SCAN": 0.027, "PBEsol": 0.027, "LAK": 0.027, "HSE06": 0.028}}, "structure_in_r²SCAN": {"conventional_cell": {"lengths_A": [4.2995, 4.2995, 42.1713], "angles_deg": [90.0, 90.0, 120.0]}, "primitive_vectors_A": [[2.1497, 1.2412, 14.0571], [-2.1497, 1.2412, 14.0571], [0.0, -2.4823, 14.0571]], "fractional_sites": [["In", 0.0, 0.0, 0.0], ["In", 0.4241, 0.4241, 0.4241], ["In", 0.5759, 0.5759, 0.5759], ["Te", 0.1252, 0.1252, 0.1252], ["Te", 0.8748, 0.8748, 0.8748], ["Te", 0.2917, 0.2917, 0.2917], ["Te", 0.7083, 0.7083, 0.7083]]}, "notes_on_the_results": {"doubts": ["In r²SCAN its ρλ differs 6.2-fold between directions, so a polycrystal's Hall coefficient can lie far from this mean."]}, "run_times": ["r²SCAN relaxation of the crystal, with a search for lower electronic states, in our DFT code (7 atoms): 376 s on 32 vCPUs (Intel Xeon).", "r²SCAN Fermi sheets at 295 K, with their orbits in a magnetic field, in our DFT code (7 atoms): 44 s on 16 vCPUs (AMD EPYC).", "r²SCAN Fermi sheets at 0 K, with their orbits in a magnetic field, in our DFT code, 2 runs (7 atoms): 43 to 138 s each on 16 vCPUs (Intel Xeon).", "PBEsol Fermi sheets at 295 K, with their orbits in a magnetic field, in our DFT code (7 atoms): 62 s on 16 vCPUs (Intel Xeon).", "PBEsol Fermi sheets at 0 K, with their orbits in a magnetic field, in our DFT code (7 atoms): 70 s on 16 vCPUs (Intel Xeon).", "LAK Fermi sheets at 295 K, with their orbits in a magnetic field, in our DFT code (7 atoms): 74 s on 16 vCPUs (AMD EPYC).", "LAK Fermi sheets at 0 K, with their orbits in a magnetic field, in our DFT code (7 atoms): 41 s on 16 vCPUs (AMD EPYC).", "HSE06 Fermi sheets at 295 K, with their orbits in a magnetic field, in our DFT code (7 atoms): 148 s on 16 vCPUs (Intel Xeon).", "HSE06 Fermi sheets at 0 K, with their orbits in a magnetic field, in our DFT code (7 atoms): 198 s on 16 vCPUs (Intel Xeon).", "r²SCAN with spin–orbit coupling Fermi sheets at 295 K, with their orbits in a magnetic field, in our DFT code (7 atoms): 191 s on 16 vCPUs (AMD EPYC 9755).", "r²SCAN with spin–orbit coupling Fermi sheets at 0 K, with their orbits in a magnetic field, in our DFT code (7 atoms): 139 s on 16 vCPUs (AMD EPYC)."]}